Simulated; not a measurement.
{"formula": "BP", "space_group": "P6_3mc", "property": "core-level binding energy in X-ray photoemission", "of": {"line": "P 2p3/2"}, "method": {"name": "HSE06 without the valence electrons' spin–orbit coupling, with a core electron taken out of one atom in a supercell of 72 atoms, and the valence electrons relaxed (ΔSCF)", "program": "dft", "known_error": "In our tests without moments, this calculation in HSE06 missed 25 measured lines of B to Ti by 0.45 eV on average, mostly on the low side."}, "notes": ["The hole leaves the supercell charged. The DFT code adds 0.25 eV for its periodic images, with the electrons' permittivity of 8.5 to 9.0 that it gives in r²SCAN.", "Counted from the valence band's top, an energy tells as much of that top as of the atom's charge, and a spectrum that is counted from the Fermi level would lie higher.", "The energies are the calculation's own, with no measured line to set their scale. In the supercell, the DFT code's search for a lower state of the electrons was off. Satellites, vibrations and surfaces are left out.", "The remaining notes are on the crystal's structure and ground state.", "A real form can lie above another if it is made at high pressure or temperature. DFT can also misrank two forms, as r²SCAN puts rutile above anatase, and hcp Co above bcc.", "The gap in r²SCAN is typically 20 to 30% too narrow, by our tests."], "structure": {"cell": {"a": 3.191, "c": 5.295}, "sites": [["B", "2b", "1/3", "2/3", 0], ["P", "2b", "1/3", "2/3", 0.3742]], "relaxed_in": "r²SCAN", "starting_structure": "a calculated one from the Materials Project"}, "values": {"binding_energy_from_the_valence_band_top_eV": 129.48, "counted_from": "the valence band's top"}, "ground_state": {"method": "r²SCAN", "program": "dft", "energy_above_hull_meV_per_atom": 14, "magnetic_order": "none"}, "notes_on_the_results": {"notes": ["The same calculation in plain r²SCAN gives 131.62 eV. Part of that difference is the core's own, and alike in all of the element's crystals.", "The remaining notes are on the crystal's structure and ground state.", "The crystal lies 14 meV per atom above another structure of this formula, a measured one (COD 9008835) in space group F-43m."]}, "run_times": {"this_property": ["HSE06 single point (4 atoms, 324 k-points): 5 s on 16 vCPUs (AMD EPYC).", "r²SCAN DFPT permittivity and Born charges with their ground state (4 atoms, 847 k-points, 1,152-point k-mesh for the field's response in a reduced basis): 23 s on 4 vCPUs (AMD EPYC).", "pydefect, image-charge correction: 2 s on 4 vCPUs (AMD EPYC).", "HSE06 ΔSCF core-level binding energy from a ground state and a spin-polarised core-hole run (72 atoms, 18 k-points): 4.9 min on 32 vCPUs (AMD EPYC).", "r²SCAN single point (4 atoms, 324 k-points): 1 s on 4 vCPUs (AMD EPYC).", "r²SCAN ΔSCF core-level binding energy from a ground state and a spin-polarised core-hole run (72 atoms, 18 k-points): 32 s on 16 vCPUs (AMD EPYC).", "Together these used 2.8 vCPU-hours."]}}